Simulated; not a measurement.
{"material": "Zr6PtSb2", "space_group": "P-62m (189)", "method": "Plane-wave PAW DFT in our DFT code, on a perfect, fully ordered crystal, which may really be disordered, or stable only at another pressure or temperature. The main method, r²SCAN, relaxed it at 0 K within its space group, and searched its primitive cell for a lower electronic or magnetic state. Its Fermi surface is in r²SCAN, PBEsol, LAK (the meta-GGA of Lebeda, Aschebrock and Kümmel), HSE06 and r²SCAN with spin–orbit coupling, all from that structure and any moments, with no further search. Spin–orbit coupling is left out unless it's named. The interpolated bands were cut into sheets at a row of energies, for a thermal mean at 295 K, and Chambers's formula was summed over the electrons' semiclassical orbits on them, without magnetic breakdown. Except in any section on phonons, the scattering isn't calculated. Every state is assumed to have either the same mean free path λ or the same relaxation time, whose size then cancels from the weak-field Hall coefficient. The Hall tensors for assumed scattering in r²SCAN, PBEsol, LAK, HSE06 and r²SCAN with spin–orbit coupling, at 295 and 0 K, and any bands' parts of them, come instead from further runs, in which our own code summed the weak-field limit of Chambers's formula over the sheets' triangles, with no orbits. Those sheets were cut at the usual accuracy.", "definitions": "The Hall tensor R is that of E = (R B) × J, and is negative for electrons. Its mean is a third of its trace. The Hall density is 1/|eR|, from that mean, and counts the carriers only for a single round pocket. ρλ is the resistivity times an equal path, and its mean is that of the mean conductivity. The Hall mobility is the size of the mean R over the mean resistivity, so in an anisotropic metal it mixes directions. It's left out where the anisotropy is extreme, or puts it above the mobility for every choice of axes. The ballistic conductance is per area of the named plane. x lies along a, y in the plane of a and b, and z at right angles to both.", "tests": "Our tests, as shares of a Hall tensor's largest component (or of 0.5e-10 m³/C, if that is more), for assumed scattering: in the main method, finer meshes and sheets moved about 4,000 metals' tensors at 0 K by a median 0.3%, about one in 100 by over 10%, and the worst by 56%. Our own sum over the triangles stands in for the orbits where the usual sheets failed, where ρλ differs over tenfold between directions, or where the tensors at 0 and 295 K lie very far apart. In PBEsol, VASP with BoltzTraP2 repeated 131 cells of up to 8 atoms within a median 2.5% for equal paths and 5% for equal times, though a tenth were over about 20% off, and the worst 73%. The finer settings moved the mean transverse magnetoresistance at 100 T nm by a median 0.3% of itself and up to 20%, where it's over 0.001%. HSE06's k-mesh is twice as coarse as the others', and neither it nor the phonons' meshes were tested.", "lab_check": "Our Hall coefficients missed their lab check, which was fixed beforehand for equal paths. In 15 nonmagnetic compounds at room temperature, two of them silicides and none an aluminide, the main method's differed from the measured ones by a median 59%, with one sign wrong, and 5 of 14 elements' signs were wrong too. For equal times the compounds' differed by 57%, with no sign wrong. With the phonons' own scattering they differed by 39%, with no sign wrong, in the 14 that gave a value. Most of the measurements are of films or were read off figures, and three doubtful ones were left out. Other studies of three of our worst misses, which we looked for only afterwards, differ from those used by up to tenfold and lie nearer to ours, so these figures may overstate our errors up to twofold.", "doubts": ["Some of these results are doubtful; see the notes after them."], "with_the_phonons'_scattering": "Its phonons weren't calculated, so its stability is unchecked too.", "Hall_coefficient_at_295_K_for_assumed_scattering_1e-10_m3_C": {"r²SCAN": {"equal_mean_free_paths": {"field along a": -0.421, "field along c": 24.9, "mean": 8.03}, "equal_relaxation_times": {"field along a": -0.391, "field along c": 19.0, "mean": 6.07}}, "PBEsol": {"equal_mean_free_paths": {"field along a": -0.545, "field along c": 20.1, "mean": 6.34}, "equal_relaxation_times": {"field along a": -0.373, "field along c": 15.3, "mean": 4.84}}, "LAK": {"equal_mean_free_paths": {"field along a": -0.526, "field along c": 33.1, "mean": 10.7}, "equal_relaxation_times": {"field along a": -0.453, "field along c": 22.0, "mean": 7.02}}, "HSE06": {"equal_mean_free_paths": {"field along a": -0.606, "field along c": 46.2, "mean": 15.0}, "equal_relaxation_times": {"field along a": -0.715, "field along c": 27.8, "mean": 8.78}}, "r²SCAN with spin–orbit coupling": {"equal_mean_free_paths": {"field along a": -0.014, "field along c": 21.4, "mean": 7.14}, "equal_relaxation_times": {"field along a": -0.48, "field along c": 16.2, "mean": 5.09}}}, "its_mean_for_equal_paths": {"sign": "All 5 methods with a value have it positive, though they share that assumption.", "range_across_methods_1e-10_m3_C": 8.66, "as_percent_of_their_mean_size": 92.0}, "from_that_mean": {"r²SCAN": {"sign": "as of holes", "Hall_density_1e22_per_cm3": 0.777, "Hall_density_per_atom": 0.171, "Hall_mobility_for_each_nm_of_path_cm2_V_s": 4.51}, "PBEsol": {"sign": "as of holes", "Hall_density_1e22_per_cm3": 0.984, "Hall_density_per_atom": 0.217, "Hall_mobility_for_each_nm_of_path_cm2_V_s": 3.64}, "LAK": {"sign": "as of holes", "Hall_density_1e22_per_cm3": 0.585, "Hall_density_per_atom": 0.129}, "HSE06": {"sign": "as of holes", "Hall_density_1e22_per_cm3": 0.416, "Hall_density_per_atom": 0.0915}, "r²SCAN with spin–orbit coupling": {"sign": "as of holes", "Hall_density_1e22_per_cm3": 0.874, "Hall_density_per_atom": 0.192}}, "by_band_in_r²SCAN_for_equal_paths": {"about": "The bands near the Fermi level, upwards in energy, but for those with next to no part. Two that a screw axis sticks together on a face of the zone count as one.", "bands": [{"percent_of_the_conductivity": 19.4, "part_of_the_mean_Hall_coefficient_1e-10_m3_C": 0.226}, {"percent_of_the_conductivity": 17.4, "part_of_the_mean_Hall_coefficient_1e-10_m3_C": -0.005}, {"percent_of_the_conductivity": 19.3, "part_of_the_mean_Hall_coefficient_1e-10_m3_C": 1.26}, {"percent_of_the_conductivity": 23.7, "part_of_the_mean_Hall_coefficient_1e-10_m3_C": 3.68}, {"percent_of_the_conductivity": 20.2, "part_of_the_mean_Hall_coefficient_1e-10_m3_C": 2.87}]}, "magnetoresistance": {"about": "The rise of the resistivity in a field, in % and to no finer than 0.001, for equal paths. It depends only on the field times the path. A mean is over fields and currents along x, y and z. These values have no lab check.", "transverse_mean": {"r²SCAN": {"100 T nm": 1.0, "1000 T nm": 41.0}, "PBEsol": {"100 T nm": 0.99, "1000 T nm": 39.0}, "LAK": {"100 T nm": 1.1, "1000 T nm": 44.0}, "HSE06": {"100 T nm": 1.1, "1000 T nm": 46.0}, "r²SCAN with spin–orbit coupling": {"100 T nm": 1.1, "1000 T nm": 46.0}}, "longitudinal_mean": {"r²SCAN": {"100 T nm": 0.58, "1000 T nm": 22.0}, "PBEsol": {"100 T nm": 0.58, "1000 T nm": 21.0}, "LAK": {"100 T nm": 0.59, "1000 T nm": 23.0}, "HSE06": {"100 T nm": 0.58, "1000 T nm": 24.0}, "r²SCAN with spin–orbit coupling": {"100 T nm": 0.65, "1000 T nm": 23.0}}, "in_r²SCAN_at_100_T_nm": {"field along x": {"current along x": 0.87, "current along y": 2.2, "current along z": 0.12}, "field along y": {"current along x": 2.2, "current along y": 0.87, "current along z": 0.12}, "field along z": {"current along x": 0.66, "current along y": 0.66, "current along z": 0.004}}}, "Fermi_surface": {"r²SCAN": {"rho_lambda_1e-16_ohm_m2": {"along a": 52.4, "along c": 7.69, "mean": 17.8}, "mean_speed_1e5_m_s": 3.81, "ballistic_conductance_1e15_S_m2": {"(0001)": 0.719, "(10-10)": 0.207, "(11-20)": 0.207, "(10-11)": 0.639}}, "PBEsol": {"rho_lambda_1e-16_ohm_m2": {"along a": 45.8, "along c": 7.79, "mean": 17.4}, "mean_speed_1e5_m_s": 3.49, "ballistic_conductance_1e15_S_m2": {"(0001)": 0.718, "(10-10)": 0.225, "(11-20)": 0.227, "(10-11)": 0.64}}, "LAK": {"rho_lambda_1e-16_ohm_m2": {"along a": 61.9, "along c": 7.53, "mean": 18.2}, "mean_speed_1e5_m_s": 3.96, "ballistic_conductance_1e15_S_m2": {"(0001)": 0.725, "(10-10)": 0.187, "(11-20)": 0.188, "(10-11)": 0.642}}, "HSE06": {"rho_lambda_1e-16_ohm_m2": {"along a": 76.7, "along c": 7.39, "mean": 18.6}, "mean_speed_1e5_m_s": 4.68, "ballistic_conductance_1e15_S_m2": {"(0001)": 0.728, "(10-10)": 0.164, "(11-20)": 0.165, "(10-11)": 0.642}}, "r²SCAN with spin–orbit coupling": {"rho_lambda_1e-16_ohm_m2": {"along a": 56.7, "along c": 7.69, "mean": 18.2}, "mean_speed_1e5_m_s": 3.78, "ballistic_conductance_1e15_S_m2": {"(0001)": 0.713, "(10-10)": 0.196, "(11-20)": 0.197, "(10-11)": 0.634}}}, "at_0_K": {"Hall_coefficient_1e-10_m3_C": {"r²SCAN": {"equal_mean_free_paths": {"field along a": -1.27, "field along c": 28.8, "mean": 8.76}, "equal_relaxation_times": {"field along a": -0.446, "field along c": 19.8, "mean": 6.31}}}, "largest_change_of_a_component_with_finer_meshes_and_sheets_in_r²SCAN": {"equal_mean_free_paths": {"1e-10_m3_C": 0.12, "percent_of_the_largest_component": 0.4}, "equal_relaxation_times": {"1e-10_m3_C": 0.089, "percent_of_the_largest_component": 0.4}}}, "copper_calculated_likewise": {"Hall_coefficient_at_295_K_1e-10_m3_C": {"with_the_phonons'_scattering": {"r²SCAN": -0.399, "PBEsol": -0.389, "RPBE": -0.477}, "equal_mean_free_paths": {"r²SCAN": -0.357, "PBEsol": -0.358, "LAK": -0.35, "HSE06": -0.375}, "equal_relaxation_times": {"r²SCAN": -0.452, "PBEsol": -0.453, "LAK": -0.444, "HSE06": -0.472}}, "transverse_magnetoresistance_at_100_T_nm_percent": {"r²SCAN": 0.027, "PBEsol": 0.027, "LAK": 0.027, "HSE06": 0.028}}, "structure_in_r²SCAN": {"conventional_cell": {"lengths_A": [7.8469, 7.8469, 3.7147], "angles_deg": [90.0, 90.0, 120.0]}, "primitive_vectors_A": [[7.8469, 0.0, 0.0], [-3.9235, 6.7956, 0.0], [0.0, 0.0, 3.7147]], "fractional_sites": [["Zr", 0.4061, 0.0, 0.0], ["Zr", 0.0, 0.4061, 0.0], ["Zr", 0.5939, 0.5939, 0.0], ["Zr", 0.7495, 0.0, 0.5], ["Zr", 0.0, 0.7495, 0.5], ["Zr", 0.2505, 0.2505, 0.5], ["Pt", 0.0, 0.0, 0.0], ["Sb", 0.3333, 0.6667, 0.5], ["Sb", 0.6667, 0.3333, 0.5]]}, "notes_on_the_results": {"doubts": ["In HSE06 the program warned of a possible lower state, with a gap or unpaired spins, though true metals can get that warning too. None was searched for.", "In r²SCAN its ρλ differs 6.8-fold between directions, so a polycrystal's Hall coefficient can lie far from this mean."]}, "run_times": ["r²SCAN relaxation of the crystal, with a search for lower electronic states, in our DFT code (9 atoms): 383 s on 32 vCPUs (Intel Xeon).", "r²SCAN Fermi sheets at 295 K, with their orbits in a magnetic field, in our DFT code (9 atoms): 56 s on 16 vCPUs (AMD EPYC).", "r²SCAN Fermi sheets at 0 K, with their orbits in a magnetic field, in our DFT code, 2 runs (9 atoms): 19 to 41 s each on 16 vCPUs (AMD EPYC).", "PBEsol Fermi sheets at 295 K, with their orbits in a magnetic field, in our DFT code (9 atoms): 36 s on 16 vCPUs (AMD EPYC).", "LAK Fermi sheets at 295 K, with their orbits in a magnetic field, in our DFT code (9 atoms): 76 s on 16 vCPUs (Intel Xeon).", "HSE06 Fermi sheets at 295 K, with their orbits in a magnetic field, in our DFT code (9 atoms): 79 s on 16 vCPUs (AMD EPYC).", "r²SCAN with spin–orbit coupling Fermi sheets at 295 K, with their orbits in a magnetic field, in our DFT code (9 atoms): 125 s on 16 vCPUs (AMD EPYC).", "r²SCAN Fermi sheets at 295 K, for the sum over their triangles, in our DFT code (9 atoms): 124 s on 16 vCPUs (Intel Xeon).", "PBEsol Fermi sheets at 295 K, for the sum over their triangles, in our DFT code (9 atoms): 98 s on 16 vCPUs (AMD EPYC).", "LAK Fermi sheets at 295 K, for the sum over their triangles, in our DFT code (9 atoms): 93 s on 16 vCPUs (AMD EPYC).", "HSE06 Fermi sheets at 295 K, for the sum over their triangles, in our DFT code (9 atoms): 536 s on 16 vCPUs (Intel Xeon).", "r²SCAN with spin–orbit coupling Fermi sheets at 295 K, for the sum over their triangles, in our DFT code (9 atoms): 421 s on 16 vCPUs (AMD EPYC).", "r²SCAN Fermi sheets at 0 K, for the sum over their triangles, in our DFT code (9 atoms): 33 s on 16 vCPUs (AMD EPYC)."]}